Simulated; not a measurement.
{"material": "amorphous SiO₂/largely crystalline HfO₂ with an oxide layer of 50% Ag and 50% Sr, at 10.9×10¹⁴ cations/cm²", "family": "thinner and thicker dipole layers between amorphous silica and largely crystalline hafnia", "design": {"dopant": "Ag", "codopant": "Sr", "share": 50, "cations": 12}, "added_cations_1e14_per_cm2": {"Ag": 5.44, "Sr": 5.44}, "method": "Learned potentials made this structure. NEP89 quenched the two films, and PET-MAD relaxed them, and then, with every mass set to 25 u, melted the middle of the stack at 5000 K, held it at 3200 K for 4.5 ps, cooled it to 1400 K in 9 ps and then to 100 K, and relaxed it. r²SCAN at 500 eV (PAW, Γ point, dipole correction) then relaxed it for up to 12 steps, towards 0.12 eV/Å. Atoms tagged 0 stayed where the potentials put them, and those tagged 2 moved as one body. The undoped stacks' and crystalline oxides' values were calculated beforehand in the DFT code, with the same PAW files. A threshold shift is the vacuum step of a blank, which is the same stack with a layer of HfO₂, less this stack's. The blank's layer has as many cations as this one. What HSE06 adds to the blank is taken from a blank with eight. No cell was tested for whether bonds still join the silica to the hafnia.", "check_against_measurements": "At this dose the method failed its check. With La, Al and Y, mean shifts from the blank were 0.37 V off, where predicting no shift gives 0.29, though the three came out in the measured order. From the stack with no layer, which wasn't the check's zero, they were 0.20 V off. The measured values were interpolated or scaled from other doses, and the other elements and quantities are unchecked at this one. No measured shift was compared for Ag. Measured with Sr alone, in other stacks: the most negative of five caps of unknown dose (Kirsch et al., Applied Physics Letters, 2008), whose shifts were 0.25 to 0.6 V in size (Sivasubramani et al., VLSI Symposium 2007).", "limits": "There is no silicon channel, gate metal or fixed charge, and the layer was put at the interface by hand. The potentials have no explicit long-range electrostatics. PET-MAD's energies favour large dipoles more than r²SCAN's do, so it probably exaggerates differences between layers. The slab's free faces can set its gap. The melt's height is fixed by an assumed volume for each oxide, which the added thickness mostly repeats.", "note": "This is one small glass. Its step scatters from glass to glass by 0.6 to 1.2 V, depending on the layer, so only the mean of many is a prediction. A state's shares are as the DFT code divides it among the atoms, and another division would give other shares.", "zero_of_the_shifts": "The blank only adds HfO₂ to HfO₂, which should shift nothing, yet its vacuum step lies 0.41 ± 0.05 V from that of the stack with no layer, for an unknown cause. So the zero of these shifts is unsure by about that much, and those from the blank were mostly more negative than the measured ones.", "threshold_shift_of_all_cells_V": {"mean": -1.502, "standard_error": 0.084, "cells": 121, "mean_from_the_stack_with_no_layer": -1.075}, "r2SCAN": {"vacuum_step_hafnia_less_silica_eV": 0.967, "slab_gap_eV": 2.015, "highest_filled_state_shares": {"Si": 0.0, "O": 0.69, "Hf": 0.01, "Ag": 0.25, "Sr": 0.05}, "lowest_empty_state_shares": {"Si": 0.08, "O": 0.46, "Hf": 0.0, "Ag": 0.45, "Sr": 0.02}, "threshold_shift_V": -2.013, "largest_force_left_eV_per_angstrom": 0.109, "dopants": {"Ag": {"effective_coordination_number": 2.51, "oxygen_bond_angstrom": 2.186, "share_of_its_oxygens_on_Si": 0.71, "share_of_its_oxygens_on_Hf": 0.14}, "Sr": {"effective_coordination_number": 4.58, "oxygen_bond_angstrom": 2.49, "share_of_its_oxygens_on_Si": 0.48, "share_of_its_oxygens_on_Hf": 0.52}}, "Si_O_Si_bridges": 43, "oxygens_on_one_Si": 10, "O_O_bonds": 0}, "structure_from_the_learned_potentials": {"cell_angstrom": [10.5, 10.5, 30.0], "elements": "Si O O Si Si Si Si O O Si Si O Si O O O O O O Si O O Si O O O O Si O Si O Si O O O O O O Si O O O Si O Si O Si Si O Si O Si Si O O Si O O O O O O O Si O Si O O O O O O O O O Hf Hf Hf O O O Hf O Hf O Hf O Hf Hf Hf O O O Hf O O Hf Hf O O Hf Hf O O O Hf O O Hf O O Hf O O O O O Hf Hf O O Hf O O Hf O O Hf Hf O O O O O O O O O O O Hf O O O Ag O Sr Sr O O O O Ag Ag Ag Sr O Ag O Ag Sr O Sr Sr O", "tags": "000110000011010101110110011001011111011101001111100011011110010010101010121212222212222122112112112121211122111211212122112212222111211211211122111111111111111111111", "positions_angstrom": [[0.76, 0.581, 5.933], [4.452, 4.374, 8.099], [8.65, 3.185, 6.822], [3.44, 2.212, 11.056], [8.93, 5.69, 9.97], [4.683, 7.5, 6.632], [5.706, 1.906, 6.025], [0.191, 9.733, 6.639], [2.17, 0.05, 5.28], [8.631, 1.666, 6.233], [5.152, 7.504, 11.977], [4.434, 7.254, 10.533], [9.533, 9.768, 7.782], [4.418, 5.623, 18.459], [4.379, 6.017, 6.019], [3.57, 3.792, 10.65], [1.183, 1.844, 6.858], [10.09, 0.787, 11.554], [8.519, 5.169, 11.451], [5.993, 2.146, 12.561], [5.341, 3.475, 5.76], [5.725, 10.137, 9.376], [8.156, 4.997, 15.673], [3.704, 10.429, 7.535], [3.813, 7.754, 7.988], [1.938, 1.74, 11.389], [9.528, 5.773, 15.886], [9.352, 4.511, 7.426], [2.787, 3.875, 6.122], [8.003, 2.263, 16.926], [4.206, 8.718, 5.642], [7.225, 5.093, 12.502], [10.204, 9.994, 9.245], [7.735, 5.327, 14.033], [4.357, 2.05, 12.363], [6.29, 1.715, 14.046], [7.197, 1.58, 5.482], [5.803, 9.018, 11.821], [3.236, 4.354, 9.186], [6.904, 5.382, 16.669], [8.646, 0.603, 7.475], [6.501, 3.673, 12.239], [1.56, 3.396, 7.069], [2.054, 3.38, 8.615], [3.249, 7.302, 9.452], [8.332, 3.385, 15.766], [0.755, 7.455, 10.978], [0.83, 1.34, 12.58], [1.972, 8.102, 10.079], [7.62, 7.162, 7.781], [9.89, 1.242, 5.239], [4.726, 0.668, 8.565], [6.496, 10.109, 10.829], [0.31, 2.693, 13.261], [8.622, 8.436, 7.778], [9.641, 9.932, 10.776], [7.637, 6.532, 9.337], [3.91, 1.412, 9.733], [6.325, 6.375, 12.114], [9.582, 4.357, 9.022], [0.354, 4.46, 6.79], [10.339, 8.698, 11.566], [4.675, 0.869, 5.305], [4.265, 4.461, 6.474], [1.328, 0.332, 13.701], [3.661, 10.243, 5.91], [2.618, 5.82, 9.277], [8.454, 5.859, 7.197], [1.139, 6.626, 12.281], [5.608, 1.663, 7.642], [10.228, 6.642, 9.994], [6.298, 7.531, 6.894], [10.287, 1.556, 21.101], [6.58, 1.589, 24.758], [7.697, 8.639, 20.707], [5.142, 1.588, 23.232], [3.013, 9.559, 17.582], [10.397, 5.083, 23.228], [6.254, 10.336, 22.946], [9.024, 5.082, 24.696], [3.728, 6.843, 22.753], [10.392, 1.587, 23.229], [9.673, 7.125, 19.069], [5.139, 8.589, 23.238], [3.726, 10.341, 22.75], [7.727, 10.336, 24.33], [8.986, 3.327, 22.745], [4.062, 6.822, 20.133], [7.73, 6.835, 24.331], [7.73, 3.332, 24.328], [2.294, 9.793, 19.667], [10.344, 2.995, 18.952], [3.768, 8.593, 24.71], [9.066, 3.296, 20.494], [4.616, 5.075, 21.093], [8.98, 6.837, 22.746], [3.831, 10.453, 20.704], [8.884, 10.376, 20.613], [1.328, 8.588, 24.758], [10.06, 5.085, 21.059], [2.477, 6.837, 24.335], [6.4, 1.59, 19.214], [6.263, 3.336, 22.937], [7.821, 3.076, 18.4], [1.316, 8.52, 17.476], [3.804, 3.267, 20.56], [1.013, 3.335, 22.937], [6.585, 5.084, 24.758], [1.193, 1.546, 19.344], [7.583, 10.421, 18.975], [3.991, 9.67, 15.868], [2.479, 3.335, 24.332], [4.263, 8.2, 18.505], [10.302, 10.3, 19.144], [1.006, 6.837, 22.944], [2.095, 6.91, 19.945], [1.004, 10.338, 22.944], [8.493, 6.73, 20.641], [2.475, 10.338, 24.334], [9.02, 8.587, 24.701], [4.796, 8.622, 21.044], [6.245, 8.802, 19.113], [3.77, 1.588, 24.707], [3.735, 3.334, 22.749], [6.336, 4.978, 18.631], [6.255, 6.838, 22.947], [1.333, 5.085, 24.758], [10.391, 8.588, 23.23], [5.146, 5.085, 23.234], [7.693, 4.839, 20.214], [2.564, 1.559, 20.842], [10.218, 8.658, 21.185], [8.976, 10.338, 22.744], [2.368, 3.461, 19.248], [5.089, 1.6, 21.062], [6.58, 8.586, 24.761], [2.147, 0.994, 17.548], [7.757, 1.706, 20.729], [1.328, 1.591, 24.759], [4.916, 0.123, 18.941], [0.774, 8.392, 19.492], [6.967, 8.329, 17.442], [3.774, 5.086, 24.703], [9.02, 1.582, 24.703], [2.859, 9.213, 13.87], [6.499, 1.618, 16.998], [9.797, 7.289, 14.032], [0.765, 5.199, 18.684], [8.164, 8.646, 14.809], [4.238, 7.384, 13.3], [5.254, 3.27, 19.086], [6.556, 1.117, 11.422], [7.39, 10.471, 14.416], [0.005, 2.46, 9.909], [3.523, 4.625, 16.903], [5.864, 7.802, 15.545], [8.055, 9.69, 10.652], [0.892, 4.596, 12.7], [9.191, 1.219, 16.705], [3.395, 5.408, 14.148], [0.703, 2.183, 15.668], [6.401, 6.776, 19.661], [4.47, 1.627, 15.694], [9.064, 9.33, 17.08], [2.853, 3.628, 15.252]]}, "structure_after_r2SCAN": {"cell_angstrom": [10.5, 10.5, 30.0], "elements": "Si O O Si Si Si Si O O Si Si O Si O O O O O O Si O O Si O O O O Si O Si O Si O O O O O O Si O O O Si O Si O Si Si O Si O Si Si O O Si O O O O O O O Si O Si O O O O O O O O O Hf Hf Hf O O O Hf O Hf O Hf O Hf Hf Hf O O O Hf O O Hf Hf O O Hf Hf O O O Hf O O Hf O O Hf O O O O O Hf Hf O O Hf O O Hf O O Hf Hf O O O O O O O O O O O Hf O O O Ag O Sr Sr O O O O Ag Ag Ag Sr O Ag O Ag Sr O Sr Sr O", "tags": "000110000011010101110110011001011111011101001111100011011110010010101010121212222212222122112112112121211122111211212122112212222111211211211122111111111111111111111", "positions_angstrom": [[0.76, 0.581, 5.933], [4.452, 4.374, 8.099], [8.65, 3.185, 6.822], [3.492, 2.181, 11.083], [8.947, 5.728, 9.902], [4.683, 7.5, 6.632], [5.706, 1.906, 6.025], [0.191, 9.733, 6.639], [2.17, 0.05, 5.28], [8.631, 1.666, 6.233], [5.23, 7.642, 11.876], [4.438, 7.387, 10.488], [9.533, 9.768, 7.782], [4.915, 5.996, 18.132], [4.379, 6.017, 6.019], [3.544, 3.761, 10.661], [1.183, 1.844, 6.858], [10.108, 0.831, 11.539], [8.577, 5.171, 11.36], [6.12, 2.281, 12.406], [5.341, 3.475, 5.76], [5.765, 10.142, 9.307], [8.567, 5.308, 15.297], [3.704, 10.429, 7.535], [3.813, 7.754, 7.988], [2.053, 1.582, 11.439], [9.995, 6.009, 15.202], [9.352, 4.511, 7.426], [2.787, 3.875, 6.122], [8.41, 2.595, 16.594], [4.206, 8.718, 5.642], [7.255, 5.228, 12.358], [10.242, 10.006, 9.209], [7.698, 5.498, 13.871], [4.478, 2.072, 12.35], [6.604, 1.908, 13.85], [7.197, 1.58, 5.482], [5.854, 9.164, 11.76], [3.236, 4.338, 9.197], [7.504, 5.777, 16.45], [8.646, 0.603, 7.475], [6.475, 3.838, 12.05], [1.56, 3.396, 7.069], [2.054, 3.38, 8.615], [3.241, 7.323, 9.439], [8.774, 3.703, 15.447], [0.754, 7.486, 10.872], [0.893, 1.214, 12.575], [1.948, 8.143, 9.957], [7.62, 7.162, 7.781], [9.89, 1.242, 5.239], [4.726, 0.668, 8.565], [6.561, 10.214, 10.743], [0.527, 2.627, 13.255], [8.622, 8.436, 7.778], [9.684, 9.989, 10.736], [7.619, 6.543, 9.316], [3.948, 1.413, 9.737], [6.4, 6.518, 11.907], [9.582, 4.357, 9.022], [0.354, 4.46, 6.79], [10.383, 8.736, 11.487], [4.675, 0.869, 5.305], [4.265, 4.461, 6.474], [1.269, 0.018, 13.544], [3.661, 10.243, 5.91], [2.657, 5.818, 9.318], [8.454, 5.859, 7.197], [1.215, 6.649, 12.136], [5.608, 1.663, 7.642], [10.223, 6.699, 9.874], [6.298, 7.531, 6.894], [10.82, 1.927, 20.683], [7.12, 1.948, 24.358], [8.212, 9.002, 20.326], [5.681, 1.947, 22.832], [3.506, 9.874, 17.232], [10.937, 5.442, 22.828], [6.794, 10.696, 22.546], [9.564, 5.441, 24.296], [4.268, 7.202, 22.353], [10.932, 1.947, 22.829], [10.161, 7.481, 18.665], [5.679, 8.948, 22.838], [4.266, 10.7, 22.35], [8.267, 10.696, 23.93], [9.526, 3.687, 22.345], [4.556, 7.191, 19.817], [8.27, 7.195, 23.931], [8.27, 3.692, 23.928], [2.764, 10.158, 19.287], [10.854, 3.32, 18.478], [4.308, 8.952, 24.31], [9.581, 3.646, 20.086], [5.172, 5.422, 20.691], [9.52, 7.197, 22.346], [4.32, 10.802, 20.319], [9.384, 10.733, 20.231], [1.868, 8.947, 24.357], [10.601, 5.419, 20.632], [3.017, 7.197, 23.935], [6.873, 1.933, 18.891], [6.803, 3.695, 22.537], [8.3, 3.409, 18.068], [1.81, 8.834, 17.048], [4.316, 3.624, 20.187], [1.553, 3.695, 22.537], [7.125, 5.443, 24.358], [1.704, 1.879, 19.007], [8.052, 10.776, 18.619], [4.543, 10.018, 15.556], [3.019, 3.695, 23.932], [4.735, 8.545, 18.171], [10.789, 10.652, 18.748], [1.546, 7.197, 22.544], [2.592, 7.296, 19.595], [1.544, 10.698, 22.544], [8.992, 7.097, 20.266], [3.015, 10.698, 23.934], [9.56, 8.947, 24.301], [5.32, 8.992, 20.659], [6.726, 9.154, 18.752], [4.31, 1.947, 24.307], [4.275, 3.693, 22.349], [6.822, 5.332, 18.337], [6.795, 7.198, 22.547], [1.873, 5.444, 24.358], [10.931, 8.948, 22.83], [5.686, 5.444, 22.834], [8.197, 5.186, 19.888], [3.086, 1.908, 20.473], [10.734, 9.01, 20.78], [9.516, 10.698, 22.344], [2.861, 3.809, 18.903], [5.602, 1.942, 20.667], [7.12, 8.946, 24.36], [2.653, 1.332, 17.182], [8.281, 2.061, 20.366], [1.867, 1.95, 24.359], [5.385, 0.473, 18.552], [1.252, 8.745, 19.094], [7.41, 8.685, 17.067], [4.313, 5.446, 24.302], [9.56, 1.942, 24.303], [3.247, 9.584, 13.82], [6.913, 1.98, 16.685], [10.751, 8.042, 14.077], [1.308, 5.557, 18.42], [8.672, 8.926, 14.478], [4.383, 7.552, 13.229], [5.724, 3.607, 18.692], [6.619, 1.265, 11.216], [7.842, 10.737, 14.106], [-0.038, 3.087, 10.708], [3.954, 5.002, 16.622], [6.424, 8.048, 15.163], [8.1, 9.76, 10.581], [1.032, 4.648, 12.799], [9.567, 1.527, 16.362], [3.618, 5.652, 13.945], [1.014, 2.748, 15.7], [6.917, 7.142, 19.317], [4.813, 1.996, 15.563], [9.482, 9.709, 16.769], [3.13, 3.936, 15.042]]}, "run_times": ["melt and quench of 2 cells with the learned potential PET-MAD, 64 runs (165 atoms): 2,866 to 7,043 s each on 4 vCPUs (AMD EPYC, Intel Xeon).", "r²SCAN relaxation, 124 runs (165 atoms): 115 to 1,288 s each on 16 vCPUs (AMD EPYC, Intel Xeon).", "HSE06 single point, 4 runs (165 atoms): 513 to 999 s each on 16 vCPUs (AMD EPYC, Intel Xeon)."]}